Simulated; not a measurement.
{"formula": "CdP2", "space_group": "Pna2_1", "property": "point defect", "of": {"defect": "C on P's site", "site": ["P", "4a", 0.0065, 0.726, 0.1489]}, "method": {"name": "HSE06 supercell at one k-point, with the atoms held where r²SCAN left them after a search in PBEsol, and corrected for its size", "program": "VASP 6.6.1, with our DFT code for the band gap and the permittivities, and pydefect 0.10.1 for the correction", "known_error": "Only two deep acceptors' levels were checked, which were 0.06 and 0.13 eV deeper than measured."}, "notes": ["Only the nearest neighbours are listed, so longer bonds may be left out.", "The remaining notes are on the crystal's structure and ground state.", "The gap in r²SCAN is typically 20 to 30% too narrow, by our tests."], "caution": "Some of these results are doubtful; see the notes after them.", "values": {"host_band_gap_eV": 2.11, "stable_charges": [1, 0, -1], "transition_levels": [{"charges": "+1/0", "above_valence_band_eV": 0.55, "below_conduction_band_eV": 1.57}, {"charges": "0/-1", "above_valence_band_eV": 0.55, "below_conduction_band_eV": 1.57}]}, "structure": {"cell": {"a": 9.931, "b": 5.434, "c": 5.202}, "sites": [["Cd", "4a", 0.1522, 0.1009, 0], ["P", "4a", 0.0065, 0.726, 0.1489], ["P", "4a", 0.12, 0.4409, 0.3456]], "relaxed_in": "r²SCAN", "starting_structure": "a measured one from the Crystallography Open Database"}, "ground_state": {"method": "r²SCAN", "program": "our DFT code", "energy_above_hull_meV_per_atom": 0, "magnetic_order": "none"}, "notes_on_the_results": {"notes": ["Charges from +1 to −1 were calculated, in a supercell of 48 atoms whose images lie 10.9 Å apart. There, at one mean-value k-point, away from Γ, VASP relaxed eight defect structures with PBEsol, and then, with r²SCAN, the best at each charge that the defect held. A relaxation stops, often at its first step in the second functional, once it is predicted to gain under 4 meV more in the first or 8 meV in the second, and that gain is counted. One that runs out of steps may have up to 50 meV left. The size correction (after Kumagai and Oba) uses a static permittivity of 10.4 to 11.0 by axis. Of two sites it is on the one that is lowest at a charge of −1, by 0.07 eV in PBEsol. Its other charges were started only there, and on another site its levels may differ.", "VASP then ran HSE06 on three of the defect's structures and on the perfect cell, with the atoms held. Those are the states that were stable in r²SCAN or might become so, and the hybrid hasn't tested any other charge. The valence-band top is the perfect cell's highest level, moved by r²SCAN's step from its k-point to the true top, and the gap of 2.1 eV is HSE06's by our DFT code.", "As the Fermi level rises through the gap, the defect's charge goes from +1 to 0, then −1. (+1/0) lies 0.55 eV above the valence-band top and 1.57 eV below the conduction-band bottom. (0/−1) lies 0.55 eV above the valence-band top and 1.57 eV below the conduction-band bottom.", "Counting from the valence-band top, the study from r²SCAN's energies, in the same gap, has (+1/0) at 0.47 eV; (0/−1) at 0.57 eV.", "At a charge of −1, it has 2 P at 1.81 Å and 2 Cd at 2.30 to 2.33 Å, where P had 2 P at 2.17 to 2.21 Å and 2 Cd at 2.59 to 2.62 Å. At a charge of 0, with one unpaired electron and 36% of the atoms' spin on one C, it has 2 P at 1.80 Å and 2 Cd at 2.34 to 2.46 Å, where P had 2 P at 2.17 to 2.21 Å and 2 Cd at 2.59 to 2.62 Å. At a charge of +1, it has 2 P at 1.71 to 1.77 Å and 1 Cd at 2.30 Å, where P had 2 P at 2.17 to 2.21 Å and 2 Cd at 2.59 to 2.62 Å, and lies 0.7 Å off the site.", "The charge 0 is stable by only 0.01 eV, which is within this method's error, so it may not be stable at all.", "Another form of this crystal is 1 meV per atom lower, so this one may be unstable to a distortion that this supercell can't hold."]}, "run_times": {"this_property": ["Our DFT code, r²SCAN single point (12 atoms, 36 k-points): 11 s on 4 vCPUs (AMD EPYC).", "Our DFT code, HSE06 single point with band energies (12 atoms, 54 k-points, bands at 8 k-points): 2.1 min on 16 vCPUs (AMD EPYC).", "Our DFT code, r²SCAN single point with band energies (12 atoms, 64 k-points, bands at 4 k-points): 14 s on 4 vCPUs (AMD EPYC).", "Our DFT code, r²SCAN DFPT Γ-point phonons, permittivity and Born charges with their ground state (12 atoms, 75 k-points, 75-point k-mesh for the density and further k-points of its own for the field's response): 48 s on 16 vCPUs (AMD EPYC).", "pydefect, finite-size charge corrections, 9 runs: 2 s each on 4 vCPUs (AMD EPYC), summing to 18 s.", "Its runs, timed or not, include those on the perfect crystal, and the semilocal search for the defect's structures."]}}